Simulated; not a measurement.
{"material": "amorphous In₄₅Zn₃₆Sn₁₉ oxide", "nominal_atomic_percent": {"In": 18.63, "O": 58.59, "Sn": 7.87, "Zn": 14.91}, "how_its_cells_were_made": "The learned potential PET-MAD-S 1.6 cooled 6 melts of about 101 atoms (starting temperature 2900 to 3700 K) at 64 to 81 K/ps, with its pressure corrected to DFT's, to 45% of their starting temperature, and then to 300 K in a few ps. VASP, in r²SCAN+rVV10 without spin, then relaxed each glass's atoms and volume at 0 K. Springs kept the hot anions from pairing. So fast a quench leaves more disorder than a real glass has, and the composition may really crystallise or unmix.", "cells": 6, "density": {"method": "The volume that VASP's r²SCAN+rVV10 gave after the learned potential's quench.", "known_error": "It was 4% from the measured density (root mean square) in 45 oxide glasses and dense films.", "g_per_cm3": 6.51}, "thermal_conductivity": {"method": "Calculated by the harmonic theory of Allen and Feldman, in r²SCAN+rVV10 without spin, by our plane-wave PAW DFT code. That relaxed each cell's atoms again at its volume, to 0.003 eV/Å, and found its force constants by perturbation theory, at 500 eV and Γ. They were interpolated to 4×4×4 wavevectors, with the long-ranged forces of the Born charges. A mode's diffusivity sums its couplings to the others by the heat flux, and we gave that sum's delta function a Gaussian's standard deviation of 0.94 to 1 meV, which is four spacings of the lower half of the modes. The modes have Bose–Einstein statistics, and the structure is frozen at every temperature. Anharmonicity, the long free paths of sound waves, any electrons' heat and a film's interfaces are left out.", "known_error": "It usually reads low, and it failed its check on films. For about 55 bulk oxide glasses at room temperature, it gave a median 0.8 of the measured value, and 0.65 to 1.1 for eight in ten. About a quarter of those were measured as diffusivities, which we multiplied by our own heat capacities. For 19 oxide and nitride films the median was 0.8 too, but that range was 0.5 to 1.6, and it predicted the changes between one laboratory's films no better than assuming none. In–Zn and In–Ga–Zn oxides read 0.45 to 0.75, and no oxide of Hf or Zr could be checked. Other temperatures are nearly unchecked, and the cold values can be much lower still, as Si₃N₄'s was at 100 K.", "numerical_tests": "In tests on three to fourteen oxide cells each, other k-points, a higher cutoff or HSE06 moved the value at 300 K by under 2%. Twice the atoms moved Al₂O₃'s by 2%, and SiO₂'s by −1 ± 8%. VASP's force constants, with our own sum, agreed within 3% in two cells.", "cautions": ["Some of these results are doubtful; see the notes after them."], "at_300_k_w_per_m_k": 0.792, "its_standard_error_over_the_cells": 0.01, "by_cell_at_300_k_w_per_m_k": {"1": 0.76, "2": 0.83, "3": 0.797, "4": 0.797, "5": 0.807, "6": 0.759}, "thermal_diffusivity_at_300_k_mm2_per_s": 0.307, "by_temperature_w_per_m_k": {"100 K": 0.451, "150 K": 0.589, "200 K": 0.684, "250 K": 0.748, "300 K": 0.792, "400 K": 0.844, "500 K": 0.872, "600 K": 0.889}, "notes_on_the_results": {"cautions": ["In cell 1, some interpolated modes away from Γ are imaginary, and are left out.", "In cell 1, halving or doubling the Gaussian changes the value at 100 K by 11%."]}}, "minimum_thermal_conductivity": {"method": "Cahill and Pohl's formula, for comparison, with the speeds of sound from Voigt's averages of VASP's r²SCAN+rVV10 elastic constants. For those a learned potential proposed how the ions follow a strain.", "known_error": "For about 75 oxides and nitrides, the value at 300 K was a median 1.0 times the measured one, and 0.7 to 1.6 for eight in ten. Such cells' Young's moduli average about a fifth under the measured ones, so the speeds are probably a tenth low.", "longitudinal_and_transverse_speeds_km_per_s": [5.08, 2.53], "at_300_k_w_per_m_k": 0.92, "at_high_temperature_w_per_m_k": 1.0}, "thermodynamics": {"method": "Our harmonic sums over the same r²SCAN+rVV10 modes of our DFT code, at constant volume.", "known_error": "They weren't checked against measurements. They leave out anharmonicity, expansion, the glass transition and the configurational entropy.", "heat_capacity_j_per_g_k": {"100 K": 0.18, "150 K": 0.26, "200 K": 0.321, "250 K": 0.365, "300 K": 0.396, "400 K": 0.435, "500 K": 0.456, "600 K": 0.468}, "vibrational_entropy_at_300_k_j_per_k_and_mole_of_atoms": 22.2, "zero_point_energy_mev_per_atom": 60.9}, "vibrations": {"method": "Our sums over the same harmonic r²SCAN+rVV10 modes and Allen–Feldman diffusivities of our DFT code, with the cells pooled. A participation ratio is 1 where all atoms share a mode's energy equally.", "known_error": "They weren't checked against measurements. In four cells of various glasses, VASP's wavenumbers agreed within about 5 cm⁻¹ (root mean square). So small a cell describes the lowest band poorly, and overstates a localised mode's participation ratio.", "columns": ["per cent of the modes", "their mean diffusivity in mm²/s", "per cent of the conductivity at 300 K", "their mean participation ratio at Γ", "per cent of the infrared intensity at Γ, by the Born charges of every cell"], "by_wavenumber_per_cm": {"0 to 50": [1.8, 0.873, 6.5, 0.19, 0.2], "50 to 100": [9.6, 0.454, 17.8, 0.28, 1.2], "100 to 150": [12.6, 0.396, 20.0, 0.32, 2.2], "150 to 200": [10.1, 0.369, 14.4, 0.37, 3.8], "200 to 250": [8.5, 0.267, 8.5, 0.36, 4.6], "250 to 300": [7.3, 0.183, 4.8, 0.33, 9.3], "300 to 350": [6.5, 0.199, 4.3, 0.27, 12.3], "350 to 400": [6.4, 0.233, 4.7, 0.26, 18.0], "400 to 450": [6.8, 0.258, 5.1, 0.27, 15.1], "450 to 500": [7.1, 0.254, 4.9, 0.28, 12.4], "500 to 550": [6.5, 0.239, 3.9, 0.27, 7.8], "550 to 600": [6.0, 0.198, 2.7, 0.21, 5.3], "600 to 650": [5.0, 0.154, 1.6, 0.16, 3.6], "650 to 700": [4.0, 0.093, 0.7, 0.09, 2.6], "700 to 750": [1.4, 0.028, 0.1, 0.04, 1.2], "750 to 800": [0.2, 0.008, 0.0, 0.02, 0.1], "800 to 850": [0.1, 0.012, 0.0, 0.01, 0.2]}}, "dielectric_response": {"method": "Perturbation theory in r²SCAN+rVV10 by our DFT code, on a shifted 2×2×2 mesh, with the ions' part from the harmonic modes at Γ. One soft mode can dominate that part in a cell, so these are medians over every cell.", "known_error": "These weren't themselves checked against measurements. In 356 oxide cells both constants were a median 2% above those of a method in VASP, whose static constant erred by about 25% against measured oxides. That one was 1.6 to 1.8 times too high for five of nine films with much La or Zr, and only 0.4 to 0.6 of the four highest measured constants, those of Nb₂O₅, SrTa₂O₆, LaLuO₃ and a bismuth borate.", "electronic_dielectric_constant": 4.41, "static_dielectric_constant": 15.6, "mean_born_charges_e": {"In": 3.26, "O": -2.12, "Sn": 3.95, "Zn": 2.17}}, "run_times": ["r²SCAN+rVV10 relaxation, perturbation theory with a field and Allen–Feldman sums in our DFT code, 6 runs (99 to 104 atoms): 609 to 744 s each on 16 vCPUs (AMD EPYC)."]}